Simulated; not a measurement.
{"formula": "Cu2MgSiSe2S2", "space_group": "Fmm2", "property": "band gap", "method": {"name": "HSE06, without phonons or spin–orbit coupling, but for the values that name the coupling", "program": "dft", "known_error": "In our tests on 80 compounds of Cu or Ag, HSE06 missed the measured gap by 0.35 eV on average, and was usually too narrow."}, "structure": {"cell": {"a": 7.812, "b": 7.831, "c": 10.549}, "sites": [["Cu", "8b", 0.25, 0.25, 0], ["Mg", "4a", 0, 0, 0.2232], ["Si", "4a", 0, 0, 0.7327], ["Se", "8c", 0, 0.2318, 0.8638], ["S", "8d", 0.2214, 0, 0.61]], "relaxed_in": "r²SCAN", "starting_structure": "a calculated one from the Open Quantum Materials Database"}, "values": {"band_gap_eV": 2.42, "gap_type": "direct", "valence_top_at": "Γ", "conduction_bottom_at": "Γ", "least_direct_gap_eV": 2.42, "band_gap_with_spin_orbit_eV": 2.41}, "ground_state": {"method": "r²SCAN", "program": "dft", "energy_above_hull_meV_per_atom": 25, "band_gap_eV": 1.67, "magnetic_order": "none"}, "notes_on_the_results": {"notes": ["The gap with spin–orbit coupling is HSE06's, less the 0.01 eV that the coupling takes from the gap in r²SCAN on this structure."]}, "run_times": {"this_property": ["HSE06 single point with band energies (8 atoms, 4×4×4 k-mesh, bands at 3 k-points): 39 s on 16 vCPUs (AMD EPYC).", "r²SCAN+SOC single point with band energies (8 atoms, 4×4×4 k-mesh, with a search for the band edges): 79 s on 16 vCPUs (AMD EPYC).", "Together these used 31 vCPU-minutes.", "Of these, the runs added for a study of the band edges with spin–orbit coupling used 21 vCPU-minutes."]}}